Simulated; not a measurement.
{"formula": "CrIrSe4", "space_group": "P2_1/c", "property": "electric field gradients and quadrupole couplings", "method": {"name": "r²SCAN", "program": "dft", "known_error": "These runs use the DFT code's usual PAW data, as the ground state did."}, "notes": ["The gradients are for atoms at rest. Vzz is the tensor's principal value of largest size. A coupling is the size of eQVzz/h, for the isotope's tabulated quadrupole moment Q (Stone, IAEA, INDC(NDS)-0833, 2021). A site's number counts its element's sites in the structure's order.", "Spin–orbit coupling is left out, which can move the gradients at and beside Ir. In our tests it moved some heavy elements' by next to nothing, and Bi's in Bi₂Se₃ by over half.", "The gradients are those of the magnetic state, whose order, uneven filling of the orbitals or slight distortion can give a site a gradient or an asymmetry that the structure's symmetry forbids. Where it makes a site's atoms differ, the largest is given. An NQR line leaves out the hyperfine field of that order, which would split it.", "The remaining notes are on the crystal's structure and ground state.", "Without a U, r²SCAN can turn an insulating sulfide or selenide with moments into a metal, as r²SCAN did GaV₄S₈ in our tests, though most such metals had no gap in HSE06 either.", "r²SCAN can give a metal moments that are too large, or that the real one lacks, and can choose the wrong order."], "caution": "Some of these results are doubtful; see the notes after them.", "values": {"sites": {"Cr": {"Vzz_1e21_V_per_m2": 0.96, "asymmetry": 0.38, "isotope": "53Cr", "quadrupole_coupling_size_MHz": 3.47, "highest_NQR_line_MHz": 1.78}, "Ir": {"Vzz_1e21_V_per_m2": -5.15, "asymmetry": 0.53, "Vzz_axis": "at 71° to its shortest bond (to Se)", "isotope": "191Ir", "quadrupole_coupling_size_MHz": 102, "highest_NQR_line_MHz": 53.1}, "Se1": {"Vzz_1e21_V_per_m2": -12.0, "asymmetry": 0.59}, "Se2": {"Vzz_1e21_V_per_m2": -9.08, "asymmetry": 0.28}}}, "structure": {"cell": {"a": 6.065, "b": 6.032, "c": 6.045, "beta": 90.63}, "sites": [["Cr", "2a", 0, 0, 0], ["Ir", "2d", 0.5, 0, 0.5], ["Se", "4e", 0.1301, 0.1327, 0.3688], ["Se", "4e", 0.3668, 0.6307, 0.3668]], "relaxed_in": "r²SCAN", "starting_structure": "a calculated one from the Alexandria database"}, "ground_state": {"method": "r²SCAN", "program": "dft", "energy_above_hull_meV_per_atom": 124, "magnetic_order": "ferromagnetic", "kind_of_order_is_decided_in_this_method": false}, "notes_on_the_results": {"notes": ["By Löwdin's projections in the DFT code, Ir's d orbitals hold 7.93 electrons, and dxy + dx²−y² − (dxz + dyz)/2 − dz² is −0.12, with z along the axis of Vzz. These counts move charge from anions to cations, so they compare only between sites with like neighbours, and to about 0.03 electron. A positive imbalance makes Vzz more positive, but uneven p orbitals, which aren't counted, often outweigh it.", "The gradient at Ir is less sure than the known error says.", "At Cr, Se1 and Se2, a coarser mesh of k-points may change the gradient by up to a quarter, or by 0.04 × 10²¹ V/m² where it is small.", "The remaining notes are on the crystal's structure and ground state.", "The magnetic order is undecided, since the lowest states are too close to rank with confidence."]}, "run_times": {"this_property": ["r²SCAN single point with electric field gradients (12 atoms, 896 k-points, spin-polarised): 2.2 min on 16 vCPUs (Intel Xeon).", "r²SCAN single point with electric field gradients on a coarser k-mesh as a check (12 atoms, 392 k-points, spin-polarised): 69 s on 16 vCPUs (Intel Xeon).", "r²SCAN single point (12 atoms, 392 k-points, spin-polarised): 34 s on 16 vCPUs (AMD EPYC).", "Together these used 62 vCPU-minutes."]}}